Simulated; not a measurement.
{"formula": "Er5Ru19P12", "space_group": "P-62m", "property": "electric field gradients and quadrupole couplings", "method": {"name": "r²SCAN", "program": "our DFT code", "known_error": "In our tests on 74 crystals, 83 quadrupole couplings of various elements lay typically 10% from the measured ones, and within 25% four times in five, though small ones can be far off."}, "notes": ["The gradients are for atoms at rest. Vzz is the tensor's principal value of largest size. A coupling is the size of eQVzz/h, for the isotope's tabulated quadrupole moment Q (Stone, IAEA, INDC(NDS)-0833, 2021). A site's number counts its element's sites in the structure's order.", "In our tests on five metals of lanthanides with 4f in the core, each relaxed in both codes, our DFT code's and VASP's gradients at atoms other than the lanthanide and Pt differed by up to a quarter, and small ones and their asymmetries by more.", "Any hyperfine field from the 4f moments of Er is left out.", "The remaining notes are on the crystal's structure and ground state.", "Er is calculated as trivalent, with its 4f electrons held in the core, so their moment and levels are left out. Its PAW file is pslibrary's, regenerated with an added f projector that was set by agreement with VASP."], "caution": "Some of these results are doubtful; see the notes after them.", "values": {"sites": {"Er1": {"Vzz_1e21_V_per_m2": null}, "Er2": {"Vzz_1e21_V_per_m2": null}, "Ru1": {"Vzz_1e21_V_per_m2": 15.3, "asymmetry": 0.0, "Vzz_axis": "along c", "isotope": "101Ru", "quadrupole_coupling_size_MHz": 170, "highest_NQR_line_MHz": 51.1}, "Ru2": {"Vzz_1e21_V_per_m2": -8.81, "asymmetry": 0.71, "Vzz_axis": "at right angles to c (towards a neighbouring P)", "isotope": "101Ru", "quadrupole_coupling_size_MHz": 98.0, "highest_NQR_line_MHz": 27.2}, "Ru3": {"Vzz_1e21_V_per_m2": 4.65, "asymmetry": 0.43, "Vzz_axis": "at right angles to c", "isotope": "101Ru", "quadrupole_coupling_size_MHz": 51.7, "highest_NQR_line_MHz": 15.0}, "Ru4": {"Vzz_1e21_V_per_m2": 5.53, "asymmetry": 0.09, "Vzz_axis": "at right angles to c", "isotope": "101Ru", "quadrupole_coupling_size_MHz": 61.5, "highest_NQR_line_MHz": 18.4}, "Ru5": {"Vzz_1e21_V_per_m2": 3.65, "asymmetry": 0.55, "Vzz_axis": "at right angles to c", "isotope": "101Ru", "quadrupole_coupling_size_MHz": 40.6, "highest_NQR_line_MHz": 11.6}, "P1": {"Vzz_1e21_V_per_m2": 3.57, "asymmetry": 0.3}, "P2": {"Vzz_1e21_V_per_m2": -2.44, "asymmetry": 0.5}, "P3": {"Vzz_1e21_V_per_m2": 2.9, "asymmetry": 0.85}}}, "structure": {"cell": {"a": 12.413, "c": 3.95}, "sites": [["Er", "2c", "1/3", "2/3", 0], ["Er", "3g", 0.1834, 0, 0.5], ["Ru", "1a", 0, 0, 0], ["Ru", "3f", 0.5547, 0, 0], ["Ru", "3g", 0.7178, 0, 0.5], ["Ru", "6j", 0.1852, 0.8083, 0], ["Ru", "6k", 0.1261, 0.4925, 0.5], ["P", "3f", 0.3726, 0, 0], ["P", "3f", 0.8157, 0, 0], ["P", "6k", 0.1716, 0.6941, 0.5]], "relaxed_in": "r²SCAN", "starting_structure": "a calculated one from the Materials Project"}, "ground_state": {"method": "r²SCAN", "program": "our DFT code", "energy_above_hull_meV_per_atom": 0, "magnetic_order_without_4f_moments": "none"}, "notes_on_the_results": {"notes": ["In 10²¹ V/m², Vzz comes out as +0.91 (asymmetry 0.00) at Er1 and −5.48 (asymmetry 0.39) at Er2. That isn't given as a value, since the 4f electrons are frozen as a round shell, which leaves out their own gradient.", "By Löwdin's projections, Ru1's d orbitals hold 7.66 electrons, and dxy + dx²−y² − (dxz + dyz)/2 − dz² is −0.22, with z along the axis of Vzz; Ru2's d orbitals hold 7.40 electrons, and dxy + dx²−y² − (dxz + dyz)/2 − dz² is 0.00, with z along the axis of Vzz; Ru4's d orbitals hold 7.50 electrons, and dxy + dx²−y² − (dxz + dyz)/2 − dz² is −0.13, with z along the axis of Vzz. These counts move charge from anions to cations, so they compare only between sites with like neighbours, and to about 0.03 electron. A positive imbalance makes Vzz more positive, but uneven p orbitals, which aren't counted, often outweigh it.", "At P1, P2 and P3, a coarser mesh of k-points may change the gradient by up to a quarter, or by 0.04 × 10²¹ V/m² where it is small.", "Where the asymmetry is near 1, Vzz's sign and axis say little."]}, "run_times": {"this_property": ["Our DFT code, r²SCAN single point with electric field gradients, 2 runs (36 atoms): 33 s (176 k-points) and 1.8 min (325 k-points) on 16 vCPUs.", "Our DFT code, r²SCAN single point (36 atoms, 208 k-points): 42 s on 16 vCPUs (AMD EPYC).", "Together these used 49 vCPU-minutes."]}}